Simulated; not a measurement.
{"material": "amorphous SiO₂/largely crystalline HfO₂ with an oxide layer of 75% Al and 25% Ba", "family": "dipole layers between amorphous silica and largely crystalline hafnia", "design": {"dopant": "Ba", "codopant": "Al", "share": 75}, "added_cations_1e14_per_cm2": {"Al": 5.44, "Ba": 1.81}, "method": "Learned potentials made this structure. NEP89 quenched the two films, and PET-MAD relaxed them, and then, with every mass set to 25 u, melted the middle of the stack at 5000 K, held it at 3200 K for 4.5 ps, cooled it to 1400 K in 9 ps and then to 100 K, and relaxed it. r²SCAN at 500 eV (PAW, Γ point, dipole correction) then relaxed it for up to 12 steps, towards 0.12 eV/Å. Atoms tagged 0 stayed where the potentials put them, and those tagged 2 moved as one body. The undoped stacks' and crystalline oxides' values were calculated beforehand in the DFT code, with the same PAW files. A threshold shift is the vacuum step of a blank, which is the same stack with a layer of HfO₂, less this stack's.", "check_against_measurements": "This method missed its check: for six elements, differences between mean shifts were 0.32 V off, where 0.25 was allowed and predicting no change gives 0.44. That supports a large change's direction, and not its size. The other quantities are unchecked. Measured with Al alone, in other stacks: +40 mV for each 10¹⁴/cm² (Suarez-Segovia et al., IEEE Electron Device Letters), and +0.12 V for 0.56 nm of its oxide (Zheng et al., IEEE Transactions on Electron Devices, 2022). No measured shift was compared for Ba.", "limits": "There is no silicon channel, gate metal or fixed charge, and the layer was put at the interface by hand. The potentials have no explicit long-range electrostatics. PET-MAD's energies favour large dipoles more than r²SCAN's do, so it probably exaggerates differences between layers. The slab's free faces can set its gap. The melt's height is fixed by an assumed volume for each oxide, which the added thickness mostly repeats.", "note": "This is one small glass. Its step scatters from glass to glass by 0.6 to 1.2 V, depending on the layer, so only the mean of many is a prediction. A state's shares are as the DFT code divides it among the atoms, and another division would give other shares.", "zero_of_the_shifts": "The blank only adds HfO₂ to HfO₂, which should shift nothing, yet its vacuum step lies 0.26 ± 0.05 V from that of the stack with no layer, for an unknown cause. So the zero of these shifts is unsure by about that much, and those from the blank were mostly more negative than the measured ones.", "threshold_shift_of_all_cells_V": {"mean": -0.43, "standard_error": 0.08, "cells": 127, "mean_from_the_stack_with_no_layer": -0.165}, "r2SCAN": {"vacuum_step_hafnia_less_silica_eV": 0.141, "slab_gap_eV": 3.876, "highest_filled_state_shares": {"O": 0.95, "Si": 0.0, "Hf": 0.05, "Al": 0.0, "Ba": 0.0}, "lowest_empty_state_shares": {"O": 0.67, "Si": 0.3, "Hf": 0.0, "Al": 0.02, "Ba": 0.01}, "threshold_shift_V": -1.767, "largest_force_left_eV_per_angstrom": 0.09, "dopants": {"Al": {"effective_coordination_number": 3.81, "oxygen_bond_angstrom": 1.762, "share_of_its_oxygens_on_Si": 0.35, "share_of_its_oxygens_on_Hf": 0.41}, "Ba": {"effective_coordination_number": 5.54, "oxygen_bond_angstrom": 2.725, "share_of_its_oxygens_on_Si": 0.09, "share_of_its_oxygens_on_Hf": 0.64}}, "Si_O_Si_bridges": 45, "oxygens_on_one_Si": 6, "O_O_bonds": 0}, "structure_from_the_learned_potentials": {"cell_angstrom": [10.5, 10.5, 29.0], "elements": "O Si O O O O O O O O O O O Si Si Si O O Si Si O O O O Si Si O Si Si O Si O Si O O O O Si O Si Si O O O Si O O O O O Si O O O O O O O Si O Si O Si O O Si Si Si Si O O O O Hf O O O Hf O O O Hf O O Hf O O Hf Hf O O Hf O O O O Hf O O O O Hf Hf O Hf O Hf Hf O Hf O O O Hf O O Hf O O Hf O O O Hf Hf O Hf O O O O Hf Hf O O Hf O O O O O Hf O O O O O O Al Al O Ba Al O Al O O O O Ba Al O Al", "tags": "1001100011101111001100100000111001101100011111010110100111100001110011001211212221112211222111111221212222212112122211212211211122122112211122211111111111111111111", "positions_angstrom": [[7.735, 8.388, 11.952], [8.002, 7.991, 6.213], [7.133, 3.147, 7.584], [7.801, 6.613, 9.716], [2.928, 4.244, 10.775], [8.863, 3.274, 5.676], [6.727, 7.056, 5.826], [1.797, 2.548, 8.663], [8.437, 5.978, 12.722], [1.248, 5.325, 12.463], [2.426, 6.775, 10.699], [3.029, 1.208, 6.749], [9.352, 8.43, 13.791], [7.741, 9.575, 10.844], [1.496, 3.983, 11.511], [1.37, 6.888, 11.895], [7.755, 9.486, 5.551], [6.931, 1.698, 5.327], [6.335, 2.943, 14.497], [3.219, 9.218, 12.303], [6.109, 5.636, 7.959], [7.339, 0.576, 7.687], [0.329, 3.765, 10.367], [2.779, 5.827, 8.565], [5.842, 5.8, 6.372], [6.678, 1.872, 8.454], [9.803, 2.257, 8.132], [6.895, 0.259, 6.129], [4.937, 9.172, 9.633], [10.331, 7.357, 11.595], [8.242, 4.437, 13.195], [10.271, 7.116, 8.344], [10.006, 3.238, 6.813], [2.445, 0.112, 11.952], [6.53, 1.957, 13.073], [5.298, 10.439, 6.131], [4.821, 2.773, 15.004], [7.415, 2.025, 11.704], [10.113, 4.796, 7.259], [2.876, 5.554, 6.965], [8.895, 7.682, 9.002], [7.004, 2.037, 10.091], [8.339, 3.348, 11.926], [6.305, 9.925, 10.201], [8.972, 7.454, 12.518], [1.558, 2.591, 12.345], [8.03, 8.326, 7.798], [5.014, 5.714, 10.277], [1.516, 6.285, 6.38], [4.271, 9.277, 13.472], [1.144, 1.057, 11.904], [4.183, 9.732, 8.296], [8.159, 0.418, 11.797], [0.881, 2.665, 6.164], [4.234, 6.1, 6.241], [8.973, 9.061, 9.914], [2.101, 8.045, 12.786], [3.972, 8.928, 10.883], [3.378, 5.628, 10.053], [3.01, 3.944, 6.771], [10.464, 6.344, 6.92], [6.355, 4.455, 5.557], [4.367, 0.51, 7.334], [9.283, 4.014, 14.3], [0.41, 1.164, 10.43], [6.186, 6.412, 9.339], [2.219, 2.569, 7.083], [7.271, 3.165, 5.971], [0.371, 2.427, 9.4], [5.539, 7.83, 9.043], [9.401, 7.14, 5.914], [5.075, 1.674, 8.237], [0.183, 8.929, 16.325], [9.171, 10.114, 23.245], [0.191, 10.064, 19.438], [3.916, 9.996, 19.818], [5.671, 8.65, 21.852], [9.153, 5.964, 19.48], [2.171, 0.873, 21.665], [2.172, 3.398, 21.853], [7.422, 0.907, 23.621], [7.335, 8.508, 18.337], [2.408, 4.539, 17.989], [9.208, 7.496, 18.141], [7.42, 7.532, 22.141], [3.92, 6.158, 23.613], [3.86, 7.26, 19.964], [3.93, 3.304, 18.512], [2.172, 10.115, 23.246], [3.922, 8.966, 23.673], [9.169, 0.868, 21.662], [5.641, 0.552, 19.52], [7.391, 9.92, 19.91], [7.265, 2.037, 19.729], [2.244, 9.708, 18.041], [7.452, 7.211, 20.024], [7.457, 3.314, 17.918], [3.922, 0.908, 23.616], [2.172, 8.648, 21.854], [5.73, 7.162, 18.134], [5.672, 6.124, 21.66], [2.229, 5.896, 19.579], [3.921, 2.283, 22.146], [9.171, 3.393, 21.857], [5.671, 4.867, 23.242], [7.418, 3.718, 23.672], [3.92, 7.534, 22.143], [0.581, 3.279, 18.262], [7.42, 8.966, 23.668], [3.962, 8.49, 18.236], [3.929, 2.006, 20.048], [0.422, 3.715, 23.672], [7.547, 4.706, 19.578], [5.672, 10.116, 23.245], [9.173, 8.645, 21.854], [0.418, 6.156, 23.622], [8.995, 0.741, 19.446], [3.982, 4.73, 19.952], [9.175, 6.117, 21.661], [2.139, 0.59, 19.553], [2.166, 6.122, 21.663], [3.922, 3.717, 23.671], [0.354, 4.802, 19.541], [0.594, 8.49, 18.236], [0.421, 7.528, 22.147], [8.254, 10.398, 17.668], [5.762, 5.781, 19.553], [2.157, 7.154, 17.982], [0.422, 8.964, 23.673], [7.421, 6.159, 23.613], [2.198, 1.988, 18.058], [2.171, 4.866, 23.245], [7.42, 2.28, 22.147], [0.497, 7.266, 20.018], [5.223, 1.771, 17.774], [0.422, 2.28, 22.146], [5.671, 3.4, 21.851], [8.693, 0.4, 14.858], [5.615, 4.335, 17.992], [0.474, 2.014, 20.025], [5.674, 0.874, 21.664], [9.171, 4.865, 23.245], [0.419, 0.905, 23.617], [9.299, 2.243, 18.068], [7.782, 8.436, 16.136], [3.963, 8.182, 16.182], [0.585, 3.638, 16.279], [6.736, 4.376, 13.82], [4.402, 9.539, 15.188], [4.865, 1.362, 16.074], [10.175, 6.346, 15.509], [2.391, 6.119, 15.652], [9.13, 10.248, 13.387], [5.64, 9.655, 18.021], [7.607, 10.228, 16.012], [8.865, 4.739, 17.428], [3.438, 0.442, 15.681], [0.155, 0.431, 12.988], [5.934, 0.023, 15.506], [0.952, 0.924, 15.694], [9.42, 7.912, 15.665], [7.189, 2.723, 15.896], [9.745, 4.682, 15.844]]}, "structure_after_r2SCAN": {"cell_angstrom": [10.5, 10.5, 29.0], "elements": "O Si O O O O O O O O O O O Si Si Si O O Si Si O O O O Si Si O Si Si O Si O Si O O O O Si O Si Si O O O Si O O O O O Si O O O O O O O Si O Si O Si O O Si Si Si Si O O O O Hf O O O Hf O O O Hf O O Hf O O Hf Hf O O Hf O O O O Hf O O O O Hf Hf O Hf O Hf Hf O Hf O O O Hf O O Hf O O Hf O O O Hf Hf O Hf O O O O Hf Hf O O Hf O O O O O Hf O O O O O O Al Al O Ba Al O Al O O O O Ba Al O Al", "tags": "1001100011101111001100100000111001101100011111010110100111100001110011001211212221112211222111111221212222212112122211212211211122122112211122211111111111111111111", "positions_angstrom": [[7.608, 8.341, 11.839], [8.002, 7.991, 6.213], [7.133, 3.147, 7.584], [7.805, 6.594, 9.686], [2.901, 4.258, 10.805], [8.863, 3.274, 5.676], [6.727, 7.056, 5.826], [1.797, 2.548, 8.663], [8.296, 5.97, 12.606], [1.177, 5.354, 12.448], [2.354, 6.762, 10.676], [3.029, 1.208, 6.749], [9.229, 8.438, 13.684], [7.682, 9.574, 10.799], [1.449, 4.009, 11.513], [1.27, 6.906, 11.841], [7.755, 9.486, 5.551], [6.931, 1.698, 5.327], [6.16, 2.962, 14.344], [3.133, 9.233, 12.216], [6.109, 5.636, 7.959], [7.339, 0.576, 7.687], [0.317, 3.801, 10.332], [2.779, 5.827, 8.565], [5.842, 5.8, 6.372], [6.678, 1.872, 8.454], [9.803, 2.257, 8.132], [6.895, 0.259, 6.129], [4.909, 9.158, 9.624], [10.221, 7.321, 11.512], [8.086, 4.436, 13.076], [10.271, 7.116, 8.344], [10.006, 3.238, 6.813], [2.425, 0.159, 11.856], [6.416, 1.944, 12.963], [5.298, 10.439, 6.131], [4.629, 2.788, 14.789], [7.364, 2.0, 11.658], [10.113, 4.796, 7.259], [2.876, 5.554, 6.965], [8.895, 7.682, 9.002], [6.976, 2.02, 10.055], [8.251, 3.345, 11.826], [6.241, 9.956, 10.187], [8.854, 7.44, 12.441], [1.487, 2.614, 12.341], [8.03, 8.326, 7.798], [4.987, 5.734, 10.271], [1.516, 6.285, 6.38], [4.211, 9.234, 13.353], [1.107, 1.077, 11.884], [4.183, 9.732, 8.296], [8.128, 0.407, 11.738], [0.881, 2.665, 6.164], [4.234, 6.1, 6.241], [8.942, 9.08, 9.889], [1.958, 8.116, 12.687], [3.878, 8.886, 10.803], [3.349, 5.632, 10.066], [3.01, 3.944, 6.771], [10.464, 6.344, 6.92], [6.355, 4.455, 5.557], [4.367, 0.51, 7.334], [9.098, 3.994, 14.188], [0.372, 1.19, 10.415], [6.181, 6.412, 9.342], [2.219, 2.569, 7.083], [7.271, 3.165, 5.971], [0.363, 2.448, 9.395], [5.56, 7.837, 9.034], [9.401, 7.14, 5.914], [5.075, 1.674, 8.237], [-0.046, 8.96, 16.164], [8.925, 10.151, 23.049], [-0.05, 10.122, 19.243], [3.674, 10.027, 19.629], [5.424, 8.687, 21.656], [8.912, 6.013, 19.286], [1.925, 0.91, 21.469], [1.926, 3.435, 21.658], [7.175, 0.944, 23.425], [7.084, 8.55, 18.143], [2.171, 4.588, 17.814], [8.976, 7.518, 17.877], [7.174, 7.568, 21.946], [3.673, 6.195, 23.417], [3.629, 7.289, 19.768], [3.692, 3.353, 18.339], [1.925, 10.152, 23.051], [3.676, 9.003, 23.477], [8.923, 0.904, 21.466], [5.393, 0.59, 19.338], [7.147, 9.959, 19.72], [7.014, 2.078, 19.535], [2.0, 9.764, 17.854], [7.227, 7.259, 19.812], [7.23, 3.364, 17.78], [3.675, 0.945, 23.421], [1.925, 8.685, 21.658], [5.491, 7.2, 17.944], [5.426, 6.161, 21.464], [1.989, 5.937, 19.398], [3.675, 2.32, 21.95], [8.925, 3.43, 21.661], [5.425, 4.904, 23.046], [7.172, 3.754, 23.476], [3.673, 7.571, 21.948], [0.338, 3.324, 18.11], [7.174, 9.002, 23.473], [3.722, 8.534, 18.066], [3.687, 2.036, 19.854], [0.176, 3.752, 23.476], [7.311, 4.752, 19.402], [5.426, 10.153, 23.049], [8.926, 8.682, 21.658], [0.172, 6.193, 23.426], [8.749, 0.773, 19.268], [3.736, 4.763, 19.777], [8.928, 6.154, 21.465], [1.907, 0.641, 19.372], [1.919, 6.159, 21.467], [3.675, 3.754, 23.476], [0.114, 4.855, 19.366], [0.365, 8.538, 18.074], [0.174, 7.565, 21.951], [8.029, 10.435, 17.491], [5.512, 5.824, 19.368], [1.918, 7.203, 17.806], [0.175, 9.001, 23.477], [7.174, 6.196, 23.417], [1.967, 2.037, 17.876], [1.924, 4.903, 23.049], [7.174, 2.317, 21.951], [0.236, 7.317, 19.814], [4.972, 1.816, 17.587], [0.175, 2.316, 21.95], [5.425, 3.437, 21.655], [8.529, 0.459, 14.707], [5.381, 4.378, 17.822], [0.252, 2.062, 19.833], [5.427, 0.911, 21.469], [8.925, 4.902, 23.05], [0.173, 0.942, 23.421], [9.064, 2.283, 17.901], [7.54, 8.484, 15.936], [3.735, 8.212, 16.022], [0.388, 3.661, 16.125], [6.553, 4.384, 13.632], [4.251, 9.553, 15.058], [4.656, 1.399, 15.89], [9.952, 6.354, 15.344], [2.184, 6.132, 15.51], [9.092, 10.239, 13.324], [5.399, 9.699, 17.832], [7.423, 10.28, 15.832], [8.661, 4.772, 17.274], [3.258, 0.452, 15.475], [0.124, 0.402, 12.938], [5.751, 0.076, 15.354], [0.786, 0.925, 15.638], [9.184, 7.892, 15.628], [6.977, 2.768, 15.75], [9.549, 4.696, 15.708]]}, "run_times": ["melt and quench of 2 cells with the learned potential PET-MAD, 64 runs (163 atoms): 2,420 to 5,878 s each on 4 vCPUs (AMD EPYC, Intel Xeon).", "r²SCAN relaxation, 127 runs (163 atoms): 106 to 1,000 s each on 16 vCPUs (AMD EPYC, Intel Xeon).", "HSE06 single point, 4 runs (163 atoms): 404 to 1,352 s each on 16 vCPUs (AMD EPYC, Intel Xeon)."]}